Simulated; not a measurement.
{"formula": "La3Ir", "space_group": "Cmcm", "property": "relaxed structure and formation energy", "method": {"name": "r²SCAN", "program": "our DFT code", "known_error": "On alloys and other crystals with few anions or none in our tests, it missed measured formation enthalpies by 0.05 eV per atom and volumes by 1.5% on average. Its competing phases and elements may have used any of our builds. Put on one zero, their energies agreed within 0.13 meV per atom in nine of ten, but about one magnetic run in fifty ended in another state."}, "notes": ["The values with spin–orbit coupling rest on a further run, with no atom moved and the spins started along c. All the others leave it out. In our tests on six compounds, our DFT code and VASP differed by 0.01 eV per atom on average in the coupling's effect on the formation energy.", "The hull is built from a list of measured and predicted phases of these elements, in the same method. Most of those were relaxed by a learned potential and then loosely by DFT, which in a few left the potential's cell as it was.", "In our tests the cohesive energies of 22 transition metals missed by 0.4 eV per atom on average, and a compound carries its elements' errors in proportion.", "The states at the Fermi level are averaged over about 0.1 eV.", "A label such as La1 counts that element's sites, in the structure's order.", "The formation energy is relative to double hcp La and fcc Ir."], "caution": "Some of these results are doubtful; see the notes after them.", "structure": {"cell": {"a": 3.965, "b": 12.541, "c": 10.279}, "sites": [["La", "4c", 0, 0.0911, 0.25], ["La", "8f", 0, 0.3557, 0.0708], ["Ir", "4c", 0, 0.7622, 0.25]], "relaxed_in": "r²SCAN", "before_relaxation": {"source": "a calculated one from the Alexandria database", "space_group": "Cmcm", "cell": {"a": 3.981, "b": 12.346, "c": 10.164}, "sites": [["La", "4c", 0, 0.0873, 0.25], ["La", "8f", 0, 0.3576, 0.0681], ["Ir", "4c", 0, 0.7663, 0.25]]}}, "values": {"formation_energy_eV_per_atom": -0.485, "energy_above_hull_meV_per_atom": 49, "cohesive_energy_eV_per_atom": 5.21, "band_gap_eV": 0.0, "states_at_fermi_level_per_eV_per_atom": 1.25, "unenhanced_sommerfeld_coefficient_mJ_per_K2_per_mol_of_atoms": 2.93, "density_g_per_cm3": 7.91, "volume_Å3_per_atom": 31.94, "magnetic_order": "ferromagnetic", "kind_of_order_is_decided_in_this_method": false, "net_moment_μB_per_formula_unit": 0.23, "formation_energy_with_spin_orbit_eV_per_atom": -0.473, "band_gap_with_spin_orbit_eV": 0.0, "dimensions_of_bonding": 3, "is_polar": false, "nearest_neighbours_Å": {"La–Ir": 2.92}, "neighbours": {"La1": "2 Ir at 2.92 Å (85° apart) and 12 La at 3.80 to 4.00 Å", "La2": "3 Ir (2 at 2.95 and 1 at 3.61 Å, the nearest two 84° apart) and 11 La at 3.62 to 4.00 Å", "Ir": "8 La (2 at 2.92, 4 at 2.95 and 2 at 3.61 Å)"}, "shortest_distances_of_other_pairs_Å": {"Ir–Ir": 3.96}, "lowest_mixture_of_other_formulas": [{"formula": "La5Ir2", "space_group": "C2/c", "share_of_atoms": 0.875, "formation_energy_eV_per_atom": -0.608, "structure_is_from": "the Materials Project"}, {"formula": "La", "share_of_atoms": 0.125}], "energy_above_that_mixture_meV_per_atom": 46}, "notes_on_the_results": {"notes": ["DFT reaches this structure both by itself and after a learned potential has taken the relaxation's first steps. No distortion of lower symmetry was looked for, except any that an order of spins or orbitals brings, so the crystal may be unstable against one.", "The crystal lies 49 meV per atom above another structure of this formula, one from the Materials Project in space group Pnma. That structure has a formation energy of −0.535 eV per atom and 31.8 Å³ per atom, and is listed with 16 atoms in its primitive cell. On its own mesh of k-points, that structure's gap is zero in r²SCAN. The Materials Project or the COD lists a sample in that space group.", "The magnetic order is undecided, since a rougher run with opposed spins, which are slight within the atomic spheres, ended near or below parallel spins and wasn't followed up. DFT often gives a metal weak moments that the real one lacks, so this one's may not be real.", "Its states at the Fermi level have no value with spin–orbit coupling, since the ground state and the further runs with it and without it don't all have the same net moment, which may or may not be the coupling's doing."]}, "run_times": {"relaxation_and_ground_state": ["The learned potential PET-MAD, first guess at the structure, which DFT may not use (8 atoms): 18 s on 4 vCPUs (AMD EPYC).", "Our DFT code, r²SCAN single point, 11 runs (8 atoms): from 17 s (144 k-points, light settings) to 2.3 min (144 k-points, spin-polarised, light settings) on 4 vCPUs (Intel Xeon), summing to 13 min.", "Our DFT code, r²SCAN single point, 2 runs (8 atoms, spin-polarised): 66 s (432 k-points) and 2.1 min (144 k-points, light settings) on 16 vCPUs (Intel Xeon).", "Our DFT code, r²SCAN relaxation, 3 runs (8 atoms): from 13 s (432 k-points, 7 steps) to 3.1 min (162 k-points, spin-polarised, 11 steps) on 16 vCPUs, summing to 4.6 min.", "Our DFT code, r²SCAN relaxation (8 atoms, 80 k-points, 4 steps): 22 s on 4 vCPUs (Intel Xeon).", "Our DFT code, r²SCAN single point with band energies (8 atoms, 432 k-points, bands at 168 k-points, spin-polarised): 1.8 min on 16 vCPUs (Intel Xeon).", "Our DFT code, r²SCAN single point with density of states (8 atoms, 96 k-points, 768-point k-mesh for the density of states, spin-polarised): 42 s on 16 vCPUs (Intel Xeon).", "Our DFT code, r²SCAN+SOC single point with density of states (8 atoms, 96 k-points, 768-point k-mesh for the density of states): 4.1 min on 16 vCPUs (Intel Xeon).", "Together these used 4.8 vCPU-hours."]}}